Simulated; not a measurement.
{"formula": "Y6TeO12", "space_group": "R-3", "property": "point defect", "of": {"defect": "interstitial Te"}, "method": {"name": "r²SCAN supercell at one k-point, searched from several starting structures in PBEsol, relaxed in VASP, given its energies by single points in our DFT code, corrected for its size, and set against HSE06's band edges", "program": "VASP 6.6.1 for the supercells' structures, with our DFT code for their energies, our DFT code for the band edges and the permittivity, and pydefect 0.10.1 for the correction", "known_error": "This sort of defect wasn't checked systematically, but donors' levels deeper than 0.1 eV were 0.4 eV from measured ones on average, and anion vacancies' 0.6 eV; formation energies were 0.5 eV off for Schottky and Frenkel pairs, nearly all in halides, and a like calculation of neutral oxygen vacancies was 0.8 eV off. All those tests but the oxygen vacancies' had VASP's energies for the supercells, and not our DFT code's. The cells weren't relaxed again in our DFT code, which would usually change the energies only slightly. A capture's relaxation and emission peak are more sensitive to that."}, "notes": ["Charges from +6 to +2 were calculated, in a supercell of 76 atoms whose images lie 9.8 Å apart. There, at one mean-value k-point, away from Γ, VASP relaxed 19 defect structures with PBEsol, and then, with r²SCAN, the best at each charge that the defect held. A relaxation stops, often at its first step in the second functional, once it is predicted to gain under 4 meV more in the first or 8 meV in the second, and that gain is counted. One that runs out of steps may have up to 50 meV left. The size correction (after Kumagai and Oba) uses a static permittivity of 13.5 to 14.3 by axis.", "The remaining notes are on the crystal's structure and ground state.", "The gap in r²SCAN is typically 20 to 30% too narrow, by our tests."], "caution": "Some of these results are doubtful; see the notes after them.", "values": {"host_band_gap_eV": 4.75, "stable_charges": [6, 4, 2], "further_charges_may_be_stable": true, "transition_levels": [{"charges": "+6/+4", "above_valence_band_eV": 1.23, "below_conduction_band_eV": 3.52}, {"charges": "+4/+2", "above_valence_band_eV": 2.19, "below_conduction_band_eV": 2.56}], "formation_energy_with_fermi_level_at_valence_band_top_eV": {"+6": -5.81, "+5": -3.98, "+4": -3.34, "+3": -0.79, "+2": 1.03}, "formation_energy_with_fermi_level_in_mid_gap_eV": 5.78, "growth_for_these_energies": {"favours_the_defect": "most", "chemical_potentials_from_elements_at_0_K_eV": {"Te": 0.0}, "in_equilibrium_with": ["elemental Te"]}, "opposite_growth": {"chemical_potentials_from_elements_at_0_K_eV": {"Te": -3.25}, "in_equilibrium_with": ["O₂ gas at 1000 K and 1 bar", "solid Y₂O₃ from the Materials Project"], "adds_to_formation_energy_eV": 3.25}, "capture_of_a_carrier": {"charge_before": 3, "captures": "hole", "zero_phonon_line_eV": 2.55, "relaxation_energy_eV": 1.72, "mean_phonon_energy_meV": 45, "huang_rhys_factor": 38.4, "classical_barrier_to_nonradiative_capture_eV": 0.1, "emission_peak_if_radiative_eV": 0.83, "emission_width_at_300_K_eV": 0.78}}, "structure": {"cell": {"a": 9.784, "c": 9.333}, "sites": [["Y", "18f", 0.0415, 0.2532, 0.6441], ["Te", "3a", 0, 0, 0], ["O", "18f", 0.0318, 0.2241, 0.4011], ["O", "18f", 0.0408, 0.185, 0.8888]], "relaxed_in": "r²SCAN", "starting_structure": "a calculated one from the Materials Project"}, "ground_state": {"method": "r²SCAN", "program": "our DFT code", "energy_above_hull_meV_per_atom": 0, "magnetic_order": "none"}, "notes_on_the_results": {"notes": ["Aligned by the mean electrostatic potential, HSE06's valence-band top lies 0.77 eV below r²SCAN's, and its conduction-band bottom 0.33 eV above r²SCAN's, whose gap is 3.64 eV with the supercell's settings. These values leave out spin–orbit coupling, which hardly changes the ground state's gap. Unless it is said below, a deep level stays put while those edges move, so its depth changes by that edge's shift.", "The formation energies and levels are from single points in our DFT code with r²SCAN, at the same k-point, on the structures that VASP relaxed: the perfect cell's and the defect's at charges of +6, +5, +4, +3 and +2. The elements' energies are our DFT code's too, as the chemical potentials are. The structures, the spins, the orbitals that decide which states count, the band masses and the relaxation that follows a capture are VASP's. So are r²SCAN's own gap and band edges above, and the energy by which the perfect crystal traps a carrier, which therefore compares only roughly with the energies here.", "The level (+6/+4) takes more than one electron at once (negative U), and there the charge +5 lies 0.60 eV higher. The level (+4/+2) takes more than one electron at once (negative U), and there the charge +3 lies 0.36 eV higher. It isn't known whether the defect can turn negative.", "At a charge of +4, it has 5 O at 1.94 to 2.19 Å. At a charge of +2, it has 5 O at 2.09 to 2.55 Å. At a charge of +6, it has 6 O at 1.92 Å.", "At a charge of +3 the defect can capture a hole from the valence-band top, which frees 2.55 eV. The atoms then move, by 4.8 amu^½ Å in mass-weighted distance, and give 1.72 eV to phonons, so the emission peaks at 0.83 eV. Of that relaxation, 0.40 eV is the correction for the cell's size, mostly for the ions' polarisation beyond it. The motion and its forces are only those within the cell. By the forces that set off that motion, the phonons' mean energy is 45 meV, and so the Huang–Rhys factor is 38. That makes the band 0.65 eV wide at half its height in the cold, and 0.78 eV at 300 K. The two states' parabolas cross 0.10 eV up, which is the classical barrier to capture without light. Any error in HSE06's gap passes into these energies. This capture is at the level (+4/+3), 2.55 eV above the valence-band top and 2.20 eV below the conduction-band bottom. That isn't among the levels above, since the state at a charge of +3 misses being stable by 0.36 eV where it comes nearest. In that state, with one unpaired electron and 35% of the atoms' spin on one Te, it has 6 O at 2.20 to 2.27 Å. Stiff modes rule the phonons' mean energy, so the Huang–Rhys factor is a lower bound. The hole is taken from its band's edge, though by this method it first traps itself in this crystal, by 0.74 eV, which would lower the zero-phonon line by as much. In our tests in GaN, this method's emission peaks were 0.15 to 0.9 eV too low.", "At a charge of +6 the correction for the cell's size is 6.9 eV. It takes the charge as a point, and hasn't been tested here at so high a charge, so what rests on that state is less sure than usual.", "These further numbers aren't settled. With a calculated band mass of 0.85 free-electron masses, a hydrogen-like model would bind the electron at a charge of +1 by roughly 0.24 eV.", "Whether a charge more negative than +2 is stable isn't known, since that turns on an energy that this method can't give.", "These numbers aren't settled, and are only for information. With the Fermi level at the valence-band top, the formation energy came out at 5.54 eV or less at a charge of +1 and 10.23 eV or less at 0. A bound isn't a run's energy, but that of the next charge with a weakly bound carrier added.", "O₂ is taken as no richer than at 1000 K and 1 bar, and all else is at 0 K. With the Fermi level less than 0.97 eV above the valence-band top its energy is below zero, so it would form until it had pushed the Fermi level back.", "The size correction reaches 6.9 eV, so the energy at a charge of +6, +5, +4 and +3 is less sure. Each charge's spin was chosen at a k-point that splits degenerate levels, and in PBEsol unless another came close there, so a higher one may be the true one. Only its likeliest places were calculated, so a lower one may have been missed. Only the nearest neighbours are listed, so longer bonds may be left out. HSE06 often makes so wide a gap too narrow, by a few tenths of an eV or, in the widest, by over 2 eV, so levels may lie further from one edge or both than is given, and one just inside the true gap may be missed. The edges' error also passes into the formation energies of charged states, and of those with a shallow or localised carrier."]}, "run_times": {"this_property": ["Our DFT code, r²SCAN single point, 7 runs: from 10 s (19 atoms, 54 k-points) to 42 s (77 atoms, 1 k-point, spin-polarised, charged cell) on 4 vCPUs, summing to 3.0 min.", "Our DFT code, HSE06 single point with band energies (19 atoms, 3×3×3 k-mesh, bands at 1 k-point): 40 s on 16 vCPUs (AMD EPYC).", "Our DFT code, r²SCAN single point with band energies (19 atoms, 100 k-points, bands at 4 k-points): 16 s on 4 vCPUs (AMD EPYC).", "Our DFT code, r²SCAN DFPT Γ-point phonons, permittivity and Born charges with their ground state (19 atoms, 54 k-points, further k-points of its own for the field's response): 41 s on 16 vCPUs (AMD EPYC).", "pydefect, finite-size charge corrections, 26 runs: 2 to 4 s each on 4 vCPUs (AMD EPYC), summing to 78 s.", "Its runs, timed or not, include those on the perfect crystal, and any on an element, but not those behind its hull of competing phases."]}}